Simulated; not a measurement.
{"material": "amorphous As₄₃Se₅₇", "nominal_atomic_percent": {"As": 43.0, "Se": 57.0}, "how_its_cells_were_made": "A learned potential (a NEP) cooled 6 melts of about 100 atoms (starting temperature 1200 K) at 0.7 K/ps, under 0.3 GPa, and another, PET-MAD, annealed them. VASP, in r²SCAN+rVV10 without spin, then relaxed each glass's atoms and volume at 0 K. The melts were cooled under a load, which was chosen to bring six trial glasses near their measured densities. So fast a quench leaves more disorder than a real glass has, and the composition may really crystallise or unmix.", "cell": "Number 6 of 6. One cell's values scatter about the glass's.", "atoms_in_the_cell": {"As": 44, "Se": 58}, "structure": {"method": "A learned potential's quench, last relaxed in r²SCAN+rVV10 by our DFT code.", "cubic_cell_side_angstrom": 14.384, "positions_angstrom": {"As": [[9.27, 0.64, 13.59], [7.77, 3.46, 1.2], [8.86, 9.69, 1.39], [10.82, 14.26, 2.74], [1.15, 0.18, 7.83], [7.97, 4.69, 13.45], [8.01, 7.91, 11.21], [0.62, 3.65, 13.78], [7.29, 11.53, 6.82], [4.03, 6.96, 8.97], [10.26, 12.52, 5.52], [10.42, 7.57, 8.23], [13.39, 14.32, 5.14], [5.76, 6.65, 11.42], [3.96, 4.96, 7.47], [12.24, 10.85, 7.52], [13.19, 8.22, 11.63], [2.37, 7.15, 12.37], [1.09, 9.21, 5.14], [1.57, 6.04, 2.9], [11.3, 4.45, 8.78], [3.43, 2.88, 1.11], [6.25, 12.73, 13.63], [2.71, 12.38, 13.49], [5.33, 9.89, 9.31], [11.91, 4.7, 12.71], [11.91, 10.66, 14.28], [13.8, 5.76, 11.56], [7.38, 3.54, 7.3], [5.87, 8.59, 2.06], [12.09, 4.69, 2.04], [8.62, 5.51, 2.49], [11.22, 5.37, 5.49], [2.97, 0.65, 10.77], [3.51, 3.23, 4.99], [2.17, 13.05, 2.75], [3.89, 12.38, 7.03], [2.25, 9.47, 2.14], [5.44, 4.57, 4.22], [9.87, 13.33, 8.9], [0.46, 8.24, 8.49], [5.66, 1.83, 13.0], [11.89, 13.48, 11.84], [9.74, 1.38, 9.45]], "Se": [[2.95, 7.88, 4.07], [3.45, 11.11, 3.47], [1.39, 14.03, 12.34], [12.24, 13.06, 8.57], [14.28, 10.58, 8.79], [0.26, 1.72, 6.19], [7.63, 7.85, 0.43], [6.75, 10.88, 1.72], [3.39, 5.3, 1.51], [9.83, 4.02, 4.08], [13.0, 11.4, 12.28], [10.35, 9.92, 8.78], [12.8, 6.16, 3.81], [12.81, 8.4, 13.99], [4.39, 8.47, 12.22], [5.76, 5.57, 13.61], [9.89, 2.41, 0.78], [9.72, 12.63, 11.2], [5.74, 12.93, 5.59], [2.46, 5.82, 10.33], [1.15, 1.79, 9.64], [10.3, 4.54, 10.95], [4.32, 13.66, 0.42], [7.92, 1.24, 7.85], [9.89, 7.37, 5.87], [13.94, 5.51, 0.6], [6.94, 8.1, 4.03], [5.44, 3.57, 8.76], [8.16, 6.98, 8.97], [7.31, 10.16, 10.71], [9.6, 10.44, 13.59], [4.95, 12.27, 9.22], [13.1, 2.57, 12.79], [11.7, 2.11, 8.28], [6.06, 9.51, 7.01], [11.39, 13.94, 14.15], [12.9, 1.12, 3.14], [3.47, 0.34, 7.21], [1.4, 4.34, 4.53], [7.71, 13.96, 0.74], [0.75, 12.67, 4.67], [13.88, 7.84, 6.26], [1.04, 11.92, 0.84], [2.71, 8.67, 7.77], [6.55, 2.61, 5.23], [1.15, 2.15, 1.19], [7.5, 2.93, 11.88], [4.04, 1.75, 3.13], [8.6, 10.9, 4.93], [14.37, 9.4, 3.0], [1.12, 9.04, 11.57], [11.49, 12.05, 3.5], [5.51, 6.14, 6.02], [10.46, 6.24, 1.11], [3.67, 2.68, 11.85], [13.54, 5.16, 9.25], [9.5, 0.31, 4.7], [6.08, 14.26, 11.7]]}}, "density": {"method": "The volume that VASP's r²SCAN+rVV10 gave after the learned potential's quench.", "known_error": "It was about 4% under the measured density in 32 chalcogenide glasses and films.", "g_per_cm3": 4.4}, "thermal_conductivity": {"method": "Calculated by the harmonic theory of Allen and Feldman, in r²SCAN+rVV10 without spin, by our plane-wave PAW DFT code. That relaxed the cell's atoms again at its volume, to 0.003 eV/Å, and found its force constants by perturbation theory, at 300 eV and Γ. They were interpolated to 4×4×4 wavevectors, with the long-ranged forces of the Born charges. A mode's diffusivity sums its couplings to the others by the heat flux, and we gave that sum's delta function a Gaussian's standard deviation of 0.38 meV, which is four spacings of the lower half of the modes. The modes have Bose–Einstein statistics, and the structure is frozen at every temperature. Anharmonicity, the long free paths of sound waves, any electrons' heat and a film's interfaces are left out.", "known_error": "It usually reads low, and it failed its check on changes. For about 35 chalcogenide glasses and films at room temperature, it gave a median of about 0.75 of the measured value, and 0.6 to 1.15 for eight in ten. Most bulk selenides read about 0.7, as did Ge₂Sb₂Te₅, the best-measured film, while one laboratory's films and two Te-rich glasses mostly read high. It followed the changes among bulk Ge–Ga–Se glasses, but among like tellurides it did worse than assuming none. Other temperatures are unchecked, and many such glasses soften or crystallise below 600 K.", "at_300_k_w_per_m_k": 0.165, "along_x_y_and_z_at_300_k_w_per_m_k": [0.178, 0.157, 0.159], "by_temperature_w_per_m_k": {"100 K": 0.146, "150 K": 0.156, "200 K": 0.161, "250 K": 0.163, "300 K": 0.165, "400 K": 0.166, "500 K": 0.167, "600 K": 0.167}}, "dielectric_response": {"method": "Perturbation theory in r²SCAN+rVV10 by our DFT code, on one shifted k-point, with the ions' part from the harmonic modes at Γ. One soft mode can dominate that part in a cell.", "known_error": "These weren't checked against measurements, and defect levels in a quenched cell's gap can inflate them. In 99 chalcogenide cells the electronic constant was a median 6% above that of a method in VASP, and the static one 9%.", "electronic_dielectric_constant": 8.33, "static_dielectric_constant": 11.8, "mean_born_charges_e": {"As": 1.58, "Se": -1.2}}, "run_times": ["r²SCAN+rVV10 relaxation, perturbation theory with a field and Allen–Feldman sums in our DFT code (102 atoms): 1,164 s on 16 vCPUs (AMD EPYC)."]}